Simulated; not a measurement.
{"formula": "AuGeSe3", "space_group": "C2/m", "property": "Mössbauer parameters", "of": {"nucleus": "197Au"}, "method": {"name": "r²SCAN+rVV10", "program": "dft", "known_error": "Those of linear gold(I) were 11 to 38% too small, and those of square-planar gold(III) up to 1.9 mm/s off, most of all where the measured one is near zero."}, "notes": ["Spin–orbit coupling is left out, which can move the gradients at and beside Au. In our tests it moved some heavy elements' by next to nothing, and Bi's in Bi₂Se₃ by over half."], "values": {"sites": {"Au": {"isomer_shift_mm_per_s": null, "quadrupole_splitting_mm_per_s": 2.86, "Vzz_1e21_V_per_m2": 26.7, "asymmetry": 0.21, "Vzz_axis": "along a"}}}, "structure": {"cell": {"a": 13.63, "b": 3.761, "c": 9.907, "beta": 96.22}, "sites": [["Au", "4i", 0.1151, 0, 0.4062], ["Ge", "4i", 0.425, 0, 0.2063], ["Se", "4i", 0.1356, 0, 0.93], ["Se", "4i", 0.3549, 0, 0.4193], ["Se", "4i", 0.3989, 0, 0.7682]], "relaxed_in": "r²SCAN+rVV10", "starting_structure": "a calculated one from the Alexandria database"}, "ground_state": {"method": "r²SCAN+rVV10", "program": "dft", "energy_above_hull_meV_per_atom": 80, "magnetic_order": "none"}, "notes_on_the_results": {"notes": ["The parameters are for atoms at rest. Velocities are for the γ ray of 77.3 keV. The splitting has the sign of eQVzz, for the ground level's tabulated quadrupole moment Q of +547 mb (Stone, IAEA, INDC(NDS)-0833, 2021).", "At Au the isomer shift comes out as +0.31 mm/s.", "By Löwdin's projections in the DFT code, Au's d orbitals hold 9.58 electrons, and dxy + dx²−y² − (dxz + dyz)/2 − dz² is −0.24, with z along the axis of Vzz. These counts move charge from anions to cations, so they compare only between sites with like neighbours, and to about 0.03 electron. A positive imbalance makes Vzz more positive, but uneven p orbitals, which aren't counted, often outweigh it.", "The isomer shift is against a source in Pt, from the density at the nucleus by a straight line that is fitted to the measured shifts of 12 sites. It misses those by nearly a fifth of their range, so the shift isn't given as a value."]}, "run_times": {"this_property": ["r²SCAN+rVV10 single point with electric field gradients (10 atoms, 1,800 k-points): 1.7 min on 16 vCPUs (Intel Xeon).", "r²SCAN+rVV10 single point with electric field gradients on a coarser k-mesh as a check (10 atoms, 800 k-points): 33 s on 16 vCPUs (Intel Xeon).", "r²SCAN+rVV10 single point (10 atoms, 400 k-points): 24 s on 16 vCPUs (AMD EPYC).", "Together these used 42 vCPU-minutes."]}}